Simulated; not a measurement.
{"formula": "La6AsP2S3", "space_group": "C2/m", "property": "plasma frequency and Fermi velocity", "method": {"name": "r²SCAN+rVV10", "program": "The DFT code and BoltzTraP2 26.3.1", "known_error": "In our tests on 28 metals, its plasma frequencies missed the measured ones by 13% in the median and were mostly too high, most of all in the magnets Fe and FeSn, at 1.7 and 2.6 times the measured."}, "notes": ["BoltzTraP2 interpolated the bands from 12178 irreducible k-points. The sums over the Fermi surface are at 300 K, without spin–orbit coupling. The plasma frequency is Drude's, unscreened. All electrons are taken to have one mean free path λ, which isn't calculated. Correlations that make electrons heavier are left out."], "values": {"plasma_frequency_eV": 4.04, "rms_fermi_velocity_1e5_m_per_s": 6.81, "resistivity_times_mean_free_path_1e-16_ohm_m2": 21.2, "lowest_plasma_frequency_eV": 3.91, "highest_plasma_frequency_eV": 4.23, "resistivity_times_mean_free_path_along_best_axis_1e-16_ohm_m2": 19.6, "resistivity_times_mean_free_path_along_worst_axis_1e-16_ohm_m2": 22.2}, "structure": {"cell": {"a": 18.416, "b": 4.235, "c": 8.451, "beta": 102.91}, "sites": [["La", "4i", 0.1678, 0, 0.0881], ["La", "4i", 0.1681, 0, 0.5806], ["La", "4i", 0.4984, 0, 0.7469], ["As", "2a", 0, 0, 0], ["P", "4i", 0.3331, 0, 0.6664], ["S", "2c", 0, 0, 0.5], ["S", "4i", 0.334, 0, 0.1667]], "relaxed_in": "r²SCAN+rVV10", "starting_structure": "a calculated one from the Alexandria database"}, "ground_state": {"method": "r²SCAN+rVV10", "program": "dft", "energy_above_hull_meV_per_atom": 2, "magnetic_order": "none"}, "notes_on_the_results": {"notes": ["The plasma frequency is 4.23 eV at 3° from [10−1], 3.96 along b and 3.91 at 25° from the normal to the ab plane, with a root mean square of 4.04. On their own k-mesh, these sums have 0.36 states per eV and atom at the Fermi level.", "The resistivity times λ is 19.6 × 10⁻¹⁶ Ω m² at 2° from [10−1], 22.1 along b and 22.2 at 24° from the normal to the ab plane, with a harmonic mean of 21.2."]}, "run_times": {"this_property": ["r²SCAN+rVV10 single point with band energies, 20 runs (12 atoms, 162 k-points): from 20 s (bands at 80 k-points) to 1.7 min (bands at 1,494 k-points) on 16 vCPUs (AMD EPYC), summing to 21 min.", "BoltzTraP2, band interpolation and Boltzmann transport, 4 runs (12 atoms, 5 bands): from 5 s (80 irreducible k-points) to 11 s (1,453 irreducible k-points) on 4 vCPUs (AMD EPYC), summing to 27 s.", "BoltzTraP2, band interpolation and Boltzmann transport, 2 runs (12 atoms, 5 bands): 44 s (4,483 irreducible k-points) and 7.7 min (12,178 irreducible k-points) on 32 vCPUs (Intel Xeon).", "Together these used 10 vCPU-hours."]}}